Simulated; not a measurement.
{"formula": "DyPS4", "space_group": "I4_1/acd", "property": "point defect", "of": {"defect": "S vacancy", "site": ["S", "32g", 0.0878, 0.1134, 0.0033]}, "method": {"name": "DD-RSH-CAM supercell at one k-point, with the atoms held where r²SCAN left them after a search in PBEsol, and corrected for its size", "program": "VASP 6.6.1, with our DFT code for the band gap and the permittivities, and pydefect 0.10.1 for the correction", "known_error": "Seven anion vacancies' levels were 0.2 eV from measured ones on average."}, "notes": ["The remaining notes are on the crystal's structure and ground state.", "Dy is calculated as trivalent, with its 4f electrons held in the core, so their moment and levels are left out. Its PAW file is pslibrary's, regenerated with an added f projector that was set by agreement with VASP.", "The gap in r²SCAN is usually too narrow, but the 4f levels that are left out, above all Pr's and Tb's, can really lie inside a wide gap, and make the real one narrower still."], "caution": "Some of these results are doubtful; see the notes after them.", "structure": {"origin_choice": 2, "cell": {"a": 10.723, "c": 19.05}, "sites": [["Dy", "8a", 0, 0.25, 0.375], ["Dy", "8b", 0, 0.25, 0.125], ["P", "16e", 0.0376, 0, 0.25], ["S", "32g", 0.0661, 0.0042, 0.8394], ["S", "32g", 0.0878, 0.1134, 0.0033]], "relaxed_in": "r²SCAN", "starting_structure": "a measured one from the Crystallography Open Database"}, "values": {"host_band_gap_eV": 3.71, "stable_charges": [2, 1, 0], "further_charges_may_be_stable": true, "transition_levels": [{"charges": "+2/+1", "above_valence_band_eV": 1.04, "below_conduction_band_eV": 2.67}, {"charges": "+1/0", "above_valence_band_eV": 1.37, "below_conduction_band_eV": 2.34}]}, "ground_state": {"method": "r²SCAN", "program": "our DFT code", "energy_above_hull_meV_per_atom": 0, "magnetic_order_without_4f_moments": "none"}, "notes_on_the_results": {"notes": ["Charges from +2 to 0 were calculated, in a supercell of 48 atoms whose images lie 10.7 Å apart. There, at one mean-value k-point, away from Γ, VASP relaxed six defect structures with PBEsol, and then, with r²SCAN, the best at each charge that the defect held. A relaxation stops, often at its first step in the second functional, once it is predicted to gain under 4 meV more in the first or 8 meV in the second, and that gain is counted. One that runs out of steps may have up to 50 meV left. The size correction (after Kumagai and Oba) uses a static permittivity of 10.3 to 11.7 by axis. Of two sites it is on the one that is lowest at a charge of +2, by 0.45 eV in PBEsol. Its other charges were started only there, and on another site its levels may differ.", "VASP then ran DD-RSH-CAM on three of the defect's structures and on the perfect cell, with the atoms held. Those are the states that were stable in r²SCAN or might become so, and the hybrid hasn't tested any other charge. The valence-band top is the perfect cell's highest level, moved by r²SCAN's step from its k-point to the true top, and the gap of 3.7 eV is DD-RSH-CAM's by our DFT code. The 4f electrons of Dy are held in the core, so any band edge, level or trapping that they would bring is left out. DD-RSH-CAM's share of exact exchange falls from 100% at short range to 18% at long range, which is the inverse of the crystal's electronic permittivity, and is half way between at 0.4 Å.", "As the Fermi level rises through the gap, the defect's charge goes from +2 to +1, then 0. (+2/+1) lies 1.04 eV above the valence-band top and 2.67 eV below the conduction-band bottom. (+1/0) lies 1.37 eV above the valence-band top and 2.34 eV below the conduction-band bottom. No negative state was found to be stable in the gap.", "Counting from the valence-band top, the study from r²SCAN's energies, in HSE06's gap of 3.2 eV, has (+2/+1) at 0.73 eV; (+1/0) at 1.06 eV. That puts (+2/+1) 2.48 eV and (+1/0) 2.15 eV below HSE06's conduction-band bottom.", "At a charge of +2, its nearest P (at first 2.04 Å away) moves about 0.4 Å outwards. At a charge of +1, with one unpaired electron and 76% of the atoms' spin on one P and two S, its nearest P (at first 2.04 Å away) moves by under 0.05 Å on average. At a charge of 0, its nearest P (at first 2.04 Å away) moves about 0.35 Å inwards.", "No run was made at a negative charge, since the search stops where PBEsol shows no level of the defect's own for more electrons, so such a state isn't ruled out."]}, "run_times": {"this_property": ["Our DFT code, r²SCAN DFPT permittivity and Born charges with their ground state (48 atoms, 16 k-points, 16-point k-mesh for the field's response in a reduced basis): 7.7 min on 16 vCPUs (AMD EPYC).", "Our DFT code, RPA@r²SCAN dielectric matrix at one q-point with its ground state (48 atoms, 1 k-point, 4,569 empty bands, 100 eV screening cutoff): 5.0 min on 16 vCPUs (AMD EPYC).", "Our DFT code, DD-RSH-CAM single point (48 atoms, 2×2×2 k-mesh): 3.8 min on 32 vCPUs (Intel Xeon).", "Our DFT code, DD-RSH-CAM's screened stand-in single point with band energies (48 atoms, 2×2×2 k-mesh, bands at 2 k-points): 8.0 min on 32 vCPUs (Intel Xeon).", "Our DFT code, r²SCAN single point (48 atoms, 16 k-points): 21 s on 4 vCPUs (Intel Xeon).", "Our DFT code, HSE06 single point with band energies (48 atoms, 2×2×2 k-mesh, bands at 2 k-points): 3.8 min on 32 vCPUs (AMD EPYC).", "Our DFT code, r²SCAN single point with band energies (48 atoms, 16 k-points, bands at 4 k-points): 16 s on 16 vCPUs (AMD EPYC).", "Our DFT code, r²SCAN DFPT Γ-point phonons, permittivity and Born charges with their ground state (48 atoms, 16 k-points, 16-point k-mesh for the field's response in a reduced basis): 17 min on 32 vCPUs (AMD EPYC).", "pydefect, finite-size charge corrections, 9 runs: 2 to 3 s each on 4 vCPUs (AMD EPYC), summing to 21 s.", "Its runs, timed or not, include those on the perfect crystal, and the semilocal search for the defect's structures."]}}